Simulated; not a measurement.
{"formula": "La2O2Se", "space_group": "I4/mmm", "property": "orbital make-up of the electronic states", "method": {"name": "r²SCAN, with Löwdin's projections of the states", "program": "our DFT code", "known_error": "In our tests on 61 crystals, our DFT code and VASP agreed within 0.05 eV on a centre and 1 point on a share nine times in ten, but another choice of orbitals often changes a share by 10 to 60% of itself, and typically moves a centre by 0.1 eV, or by 0.3 for an early metal's d and 0.7 for a metal's p."}, "notes": ["Our DFT code projects the states on free atoms' orbitals, made orthogonal by Löwdin's method, and our own script averages over energy, so counts and shares are approximate.", "A shell's centre is the mean energy of the middle 80% of its filled states, over all its element's atoms, and its marks are the means around their 10% and 90% points. Its count includes its share of the bonds, so a formally empty shell has one too.", "What a shell has below the lowest energy that is counted, as in the 2s bands of N, O and F, is left out, so its count can be short.", "Energies are from the valence-band top, and states are counted down to −12 eV. A shell may have gaps between its marks, so its centre is a mean and needn't be a level. Weight in a distant band can pull a mark far out, and the centre too.", "The shares of the highest filled and the lowest empty state are means over any states that are degenerate with them. Those within 0.3 eV can differ, since a flatter band nearby can outweigh that state.", "The rest of the states lies in shells that aren't named, such as most elements' outer s, or in no orbital, as between the atoms. Most metals' empty p shells aren't projected on, so their neighbours' counts and shares take in part of that weight.", "The d shell of La is wide enough to take in part of the neighbours' states, so its weight in the filled states can be too high.", "The f shell of La is empty in the free atom, so its count is mixed in from other states, and its weight in the filled states depends much on the projection.", "r²SCAN puts the empty f levels of La too low, so their share of the lowest empty states can be too high.", "These states are calculated without spin–orbit coupling, which would split Se 4p.", "The remaining notes are on the crystal's structure and ground state.", "The gap in r²SCAN is typically 20 to 30% too narrow, by our tests."], "structure": {"cell": {"a": 4.024, "c": 12.777}, "sites": [["La", "4e", 0, 0, 0.3473], ["O", "4d", 0, 0.5, 0.25], ["Se", "2a", 0, 0, 0]], "relaxed_in": "r²SCAN", "starting_structure": "a calculated one from the Alexandria database"}, "values": {"filled_shells": {"La 5d": {"electrons_per_atom": 1.3, "centre_eV": -2.85, "lower_mark_eV": -4.9, "upper_mark_eV": -1.1}, "La 4f": {"electrons_per_atom": 0.2, "centre_eV": -2.08, "lower_mark_eV": -3.3, "upper_mark_eV": -0.6}, "O 2p": {"electrons_per_atom": 4.7, "centre_eV": -2.74, "lower_mark_eV": -3.5, "upper_mark_eV": -1.6}, "Se 4p": {"electrons_per_atom": 4.8, "centre_eV": -1.06, "lower_mark_eV": -2.3, "upper_mark_eV": -0.3}}, "shares_within_0.3_eV_of_the_valence_band_top_percent": {"Se 4p": 82, "La 5d": 7, "O 2p": 6, "La 4f": 3, "the rest": 2}, "shares_within_0.3_eV_of_the_conduction_band_bottom_percent": {"La 5d": 60, "La 4f": 25, "O 2p": 5, "Se 4p": 1, "the rest": 9}, "shares_of_the_highest_filled_state_percent": {"Se 4p": 79, "O 2p": 12, "La 5d": 4, "La 4f": 2, "the rest": 2}, "shares_of_the_lowest_empty_state_percent": {"La 5d": 55, "La 4f": 15, "O 2p": 9, "the rest": 21}}, "ground_state": {"method": "r²SCAN", "program": "our DFT code", "energy_above_hull_meV_per_atom": 0, "magnetic_order": "none"}, "run_times": {"this_property": ["Our DFT code, r²SCAN single point with density of states (5 atoms, 7×7×7 k-mesh, 15×15×15 k-mesh for the density of states): 20 s on 4 vCPUs (AMD EPYC)."]}}